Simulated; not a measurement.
{"formula": "La2AgBi", "space_group": "P4/mmm", "property": "optical response and colour of a metal", "method": {"name": "r²SCAN+rVV10", "program": "dft", "known_error": "In our tests on 21 metals, its reflectance near 633 nm missed the measured one by 4 percentage points in the median, but by 19 to 28 in copper, TiN and AuAl₂, and in an earlier test by 38 in VN."}, "notes": ["The spectrum is that of independent particles, without local fields or spin–orbit coupling. The free electrons' damping isn't calculated, but taken as 0.1 eV. The transitions between bands are smeared by 0.1 eV, and their lifetimes, which would smooth peaks and dips, are left out.", "A reflectance is a flat surface's at normal incidence, and the colour is that of its mirror reflection in daylight. They and ε are means over polarisations. The film is free-standing and has that mean ε, and the sunlight is AM1.5G. The sphere is far smaller than the wavelength, and a value for a range is a mean over photon energy. The dip is the lowest clear local minimum from 390 to 750 nm, and its place is only rough.", "The lowest plasmon is taken as the first energy at which ε₁ rises through zero with an ε₂ under 2, or under 5 if that zero is sharp. The strongest peak of energy loss can lie far higher. Over 8 eV ε₁ often grazes zero, so the plasmon can be many eV wide, and another zero could have counted. Its energy hasn't been tested against measurement."], "caution": "The crystal's structure or ground state is in some doubt; see the notes after the results.", "structure": {"cell": {"a": 5.333, "c": 4.19}, "sites": [["La", "2e", 0, 0.5, 0.5], ["Ag", "1a", 0, 0, 0], ["Bi", "1c", 0.5, 0.5, 0]], "relaxed_in": "r²SCAN+rVV10", "starting_structure": "a calculated one from the Alexandria database"}, "values": {"unscreened_plasma_energy_of_free_electrons_eV": 3.34, "least_unscreened_plasma_energy_over_polarisations_eV": 3.19, "polarisation_of_plasmon_and_onset": "along c", "lowest_plasmon_eV": 11.93, "interband_onset_eV": null, "reflectance_percent": {"450 nm": 45, "550 nm": 45, "633 nm": 44, "650 nm": 45}, "permittivity_at_633_nm": {"ε1": 2.1, "ε2": 13}, "dip_in_reflectance": {"wavelength_nm": 500, "reflectance_percent": 40}, "interband_ε2": {"0.5 eV": 37, "0.75 eV": 38, "1 eV": 34, "1.25 eV": 23, "1.5 eV": 16, "2 eV": 13, "3 eV": 12, "5 eV": 8.0}, "colour_CIELAB": {"L*": 72, "a*": 2, "b*": 0, "C*": 2}, "sunlight_absorbed_by_an_opaque_piece_percent": 49, "daylight_through_a_10_nm_film_percent": 34, "width_of_hyperbolic_range_eV": 0.0, "absorption_of_a_small_sphere_in_water_um2_per_um3": {"400 to 700 nm": 17, "700 to 1350 nm": 7.2}, "mean_interband_ε2_from_800_to_2500_nm": 30}, "ground_state": {"method": "r²SCAN+rVV10", "program": "dft", "energy_above_hull_meV_per_atom": 112, "magnetic_order": "ferromagnetic", "kind_of_order_is_decided_in_this_method": false}, "notes_on_the_results": {"notes": ["The free electrons' plasma energy is 3.34 eV (3.2 across c and 3.6 along c). The plasmon is given for light polarised along c, where the crystal conducts best. That polarisation's ε₁ first rises through zero at 0.75 eV, but with an ε₂ of 19 that is too damped to count as a plasmon. The lowest zero that is sharp, or has little loss, is the plasmon at 11.93 eV.", "Up to 8 eV, the mean ε₂ of the transitions between bands has a local peak of 39 at 0.7 eV. For light polarised along c, the ε₂ of the transitions between bands is already over 1 at 0.3 eV, the lowest energy that is looked at, so no onset is given. A clear window, in which it stays under 1 just above the plasmon, is looked for only where the plasmon lies under 5 eV.", "At 633 nm, depending on the polarisation, it reflects 45% across c and 42% along c, a contrast of 3 points.", "The absorption of a small sphere of it in water has no strong, clear peak between 0.5 and 5 eV, but rises to 62 μm² per μm³ by 5 eV. The sphere's plasmon needs ε₁ near −3.5 and a small ε₂.", "From 0.84 eV to 1.81 eV, ε₁ is negative for one polarisation and positive for another, and that is the widest of several such stretches. But to count as hyperbolic it has to be larger in size than ε₂ in both, and no such range is 0.05 eV wide. Within that stretch it comes nearest at 1.52 eV, where ε is −5.3 + 17i across c and 4.2 + 15i along c.", "r²SCAN+rVV10 puts the filled d bands of Ag too high, so any transitions from them begin too low, in a true metal by some tenths of an eV. These are the figures of the magnetic order that is given, and can change much with that order. The plasma energy and colour can be far off if the moments are false. r²SCAN+rVV10 misplaces the f levels of La, so the transitions from or to them are unreliable.", "The remaining notes are on the crystal's structure and ground state.", "The magnetic order is undecided, since the lowest states are too close to rank with confidence. DFT often gives a metal weak moments that the real one lacks, so this one's may not be real."]}, "run_times": {"this_property": ["r²SCAN+rVV10 single point with independent-particle optics (4 atoms, 1,936 k-points, 968-point k-mesh for the optics, 86 bands, k·p interpolation between the k-points, spin-polarised): 41 s on 16 vCPUs (AMD EPYC)."]}}